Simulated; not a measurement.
{"formula": "Rb2LiLuSb2", "space_group": "Ibam", "property": "Mössbauer parameters", "of": {"nucleus": "121Sb"}, "method": {"name": "r²SCAN+rVV10", "program": "dft", "known_error": "In our tests its isomer shifts missed 16 measured ones by 0.5 mm/s on average, and its quadrupole couplings missed 83 measured ones of various elements, three of them Sb's, by 10% in the median."}, "notes": ["The parameters are for atoms at rest. Velocities are for the γ ray of 37.13 keV. The coupling is eQVzz, for the ground level's tabulated quadrupole moment Q of −543 mb (Stone, IAEA, INDC(NDS)-0833, 2021).", "The isomer shift is against InSb, from the density at the nucleus by a straight line that is fitted to the measured shifts of 16 sites. In our tests that line put InSb itself at +0.47 mm/s, and not at zero. How well it ranks similar crystals hasn't been tested.", "Spin–orbit coupling is left out, which can move the gradients at and beside Lu and Sb. In our tests it moved some heavy elements' by next to nothing, and Bi's in Bi₂Se₃ by over half.", "The remaining notes are on the crystal's structure and ground state.", "The gap in r²SCAN+rVV10 is typically 20 to 30% too narrow, by our tests."], "structure": {"cell": {"a": 7.152, "b": 16.496, "c": 7.215}, "sites": [["Rb", "8j", 0.2216, 0.1774, 0], ["Li", "4a", 0, 0, 0.25], ["Lu", "4b", 0.5, 0, 0.25], ["Sb", "8j", 0.2434, 0.4056, 0]], "relaxed_in": "r²SCAN+rVV10", "starting_structure": "a guess, made by putting other elements into another crystal's structure, and relaxing or resizing it with learned potentials"}, "values": {"sites": {"Sb": {"isomer_shift_mm_per_s": 1.33, "quadrupole_coupling_mm_per_s": -4.4, "Vzz_1e21_V_per_m2": 10.0, "asymmetry": 0.15, "Vzz_axis": "at 90° to its shortest bond (to Lu)"}}}, "ground_state": {"method": "r²SCAN+rVV10", "program": "dft", "energy_above_hull_meV_per_atom": 0, "magnetic_order": "none"}, "notes_on_the_results": {"notes": ["By Löwdin's projections, Sb's valence shell holds 1.63 s and 4.43 p electrons, of which the p orbital along the axis of Vzz holds 1.46 electrons, and the two across it 1.49 each on average. These counts move charge from anions to cations, so they compare only between sites with like neighbours, and to about 0.03 electron. In our tests an imbalance of under 0.2 electron followed the gradient poorly. In a few test crystals an s electron was worth about −19 mm/s of shift, and a p electron +1."]}, "run_times": {"this_property": ["r²SCAN+rVV10 single point with electric field gradients (12 atoms, 120 k-points): 69 s on 4 vCPUs (Intel Xeon).", "r²SCAN+rVV10 single point (12 atoms, 120 k-points): 86 s on 4 vCPUs (Intel Xeon).", "Together these used 10 vCPU-minutes."]}}